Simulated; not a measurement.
{"formula": "BaVOF5", "space_group": "Pbcm", "property": "lattice thermal conductivity", "of": {"temperature_K": 600}, "method": {"name": "the phonons' Boltzmann equation with three-phonon, four-phonon and isotope scattering, and wave-like tunnelling between branches, on forces from r²SCAN", "program": "The DFT code, phono3py 4.13 and FourPhonon 1.3, with our own scripts for the force constants", "known_error": "In our tests near 300 K, some in PBEsol, crystals that were too anharmonic for this method or had imaginary modes came out at 0.3 to 4 times the measured value."}, "notes": ["The crystal is taken as perfectly ordered, and any mixing of its elements on one kind of site, as in a solid solution, would usually lower the conductivity, and greatly if their masses differ widely.", "An element's sites are numbered in the order in which the structure lists them.", "Wavevectors q are in the reciprocal axes of the conventional cell.", "The remaining notes are on the crystal's structure and ground state.", "In our tests on thirteen oxides of pentavalent V, the gap in r²SCAN was from 13% narrower than the measured one to 30% wider, and more often wider."], "caution": "Some of these results are doubtful; see the notes after them.", "values": {"conductivity_W_per_m_K": null}, "structure": {"cell": {"a": 4.912, "b": 9.935, "c": 9.81}, "sites": [["Ba", "4c", -0.0149, 0.25, 0], ["V", "4d", 0.4073, 0.5506, 0.25], ["O", "4d", 0.3494, 0.9476, 0.25], ["F", "4d", 0.0769, 0.6843, 0.25], ["F", "8e", 0.1979, 0.0268, 0.6157], ["F", "8e", 0.4728, 0.1683, 0.1179]], "relaxed_in": "r²SCAN", "starting_structure": "a guess, made by putting other elements into another crystal's structure, and relaxing or resizing it with learned potentials"}, "ground_state": {"method": "r²SCAN", "program": "dft", "energy_above_hull_meV_per_atom": 0, "magnetic_order": "none"}, "notes_on_the_results": {"notes": ["The conductivity isn't settled, since at 600 K the calculated widths of its phonons are on average 45.0% of their frequencies, counting none as over 100%, and we trust this perturbation theory only up to 8%. Without four-phonon scattering, whose calculated rates are unsure once they are so high, the mean width would be 16.6%. The fitted force constants give no imaginary phonon.", "The solution itself came to 0.95 W/(m K), as a mean over directions. That and the figures below may be far off, and count as no values. In our tests, crystals that were too anharmonic mostly came out at 0.4 to 0.9 times their measured conductivities, but CuI at 4 times. The force constants were fitted to the forces in 46 randomly displaced supercells, with Born charges found by perturbation theory with r²SCAN.", "By direction, the solution came to 0.93 W/(m K) along a, 0.90 along b and 1.01 along c.", "The heat capacity is 2.61 MJ/(m³ K). In displacements as large as classical thermal motion's, the cubic forces are 25% of the harmonic ones. The strongest bonds set that figure, which says little of a loosely held atom. Over all the modes, most of which carry little heat, the phonons' widths are on average 45.0% of their frequencies, and would be 16.6% without four-phonon scattering. Four-phonon collisions make 54% of the scattering of those that carry the heat.", "Half of the heat is carried by phonons below 167 cm⁻¹, and nine tenths below 616, in a spectrum that reaches 1083 and whose widest gap runs from 669 to 1045. Half is carried by free paths of over 0.14 nm, in modes that hold 6.9% of the heat capacity. Half is carried by phonons that are faster than 1.4 km/s, and half by those that live longer than 0.10 ps. These medians follow whichever modes still carry the heat, so more scattering can raise them.", "By frequency, in steps of 100 cm⁻¹ from zero, the shares of the heat are 37, 15, 7, 14, 8, 6 and 12%, with 1% above 700. By branch, counted from the lowest at each wavevector, the first 6 carry 5, 4, 5, 8, 1 and 1%, and the other 90 together 77%.", "These are the 8 modes with the largest shares of the heat on this mesh of 225 wavevectors, each with its number of equivalent wavevectors, its frequency, speed and lifetime, and their joint share: branch 3 at q = (0, 1/5, 0), ×2, 23 cm⁻¹, 3.0 km/s, 1.5 ps, 3.5%; branch 4 at q = (1/9, 0, 0), ×2, 26 cm⁻¹, 3.3 km/s, 1.00 ps, 3.3%; branch 4 at q = (1/9, 1/5, 0), ×4, 30 cm⁻¹, 2.6 km/s, 0.89 ps, 3.1%; branch 1 at q = (0, 1/5, 0), ×2, 9 cm⁻¹, 1.5 km/s, 3.7 ps, 2.1%; branch 2 at q = (1/9, 1/5, 0), ×4, 20 cm⁻¹, 2.1 km/s, 0.59 ps, 1.2%; branch 2 at q = (0, 1/5, 1/5), ×4, 18 cm⁻¹, 1.8 km/s, 0.47 ps, 0.7%; branch 92 at q = (2/9, 2/5, 1/5), ×8, 624 cm⁻¹, 3.0 km/s, 0.09 ps, 0.5%; branch 92 at q = (1/9, 2/5, 1/5), ×8, 638 cm⁻¹, 3.1 km/s, 0.07 ps, 0.4%. The modes nearest Γ also stand for the longer waves that the mesh misses, so their shares, and those of the lowest frequencies, depend on the mesh. The four-phonon rates are sampled at random, so the lifetime and share of a mode that is scattered mostly that way can be far off.", "It would be 14% higher without four-phonon scattering, the same with one isotope of each element, and the same by relaxation times, which treat every collision as resisting the flow. Tunnelling between modes gives 95% of it, or 0.90 W/(m K), which is left out of the shares of the heat above. In grains of 100 nm, whose walls scatter every phonon, it is 0.95 W/(m K), or 100% as much. That includes 0.90 W/(m K) of tunnelling, which was calculated again with the walls' scattering added to the modes' widths. Of the heat in those grains, tunnelling aside, half is carried below 172 cm⁻¹ and nine tenths below 616, and the lowest three branches carry 14%. With tunnelling, the conductivity within such a grain is 0.93 W/(m K) along a, 0.90 along b and 1.01 along c. Tunnelling isn't calculated again for the mean values without four-phonon scattering and with one isotope of each element, but is held at 0.90 W/(m K).", "By the fitted force constants, the lowest optical mode at Γ is 24 cm⁻¹, with 47% of its kinetic energy on F (35% on F2 and 11% on F3), 32% on Ba and 17% on O; and the lowest mode of the waves that double the cell, at q = (1/2, 0, 0), is 12 cm⁻¹, with 38% of its kinetic energy on F (23% on F2 and 14% on F3), 32% on O, 17% on V and 13% on Ba. Under 40 cm⁻¹ the fit can be off by tens of cm⁻¹, and can hide a weak instability. A mode can be low because its atoms are heavy, so these shares needn't show which atom is held most loosely.", "At 600 K its phonons are strongly damped. Heat then also shifts their frequencies, which is left out, and can change the value by a third or more. The widths and the four-phonon share may be too high, and the conductivity too low, since the crystal has stiff bonds, with phonons up to 1083 cm⁻¹, and where such bonds swing, as in a molecular ion, this method can overstate four-phonon scattering.", "Its harmonic spectrum, by frozen waves, leaves it unsettled whether any mode is imaginary. The lowest came out at 11i cm⁻¹ at q = (2/5, 0, 0)."]}, "run_times": {"this_property": ["Drawing of randomly displaced supercells: 2 s on 4 vCPUs (AMD EPYC).", "r²SCAN single point, 50 runs: from 10 s (96 atoms, 3 k-points) to 43 s (160 atoms, 4 k-points) on 16 vCPUs (AMD EPYC), summing to 18 min.", "r²SCAN DFPT permittivity and Born charges with their ground state (32 atoms, 24 k-points, further k-points of its own for the field's response): 31 s on 16 vCPUs (AMD EPYC).", "phono3py and FourPhonon, phonon Boltzmann transport with three-phonon scattering and randomly sampled four-phonon processes, after a fit of force constants to given forces (32 atoms, 225 three-phonon q-points): 6.9 min on 16 vCPUs (AMD EPYC).", "Together these used 6.8 vCPU-hours."]}}